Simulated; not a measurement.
{"formula": "C20H28Cd3N2O20", "space_group": "P-1", "property": "band gap under pressure", "method": {"name": "r²SCAN+rVV10, from cells of slightly less and more volume with the shape and atoms relaxed, at 0 K", "program": "dft", "known_error": "In our tests of r²SCAN on nine mostly stiff crystals without moments, the gap's dE/d ln V was on average 1.0 eV from the measured one and its dE/dP 7 meV per GPa, though a soft crystal's error per GPa can be many times that."}, "notes": ["The remaining notes are on the crystal's structure and ground state.", "The gap in r²SCAN+rVV10 is typically 20 to 30% too narrow, by our tests."], "values": {"gap_slope_with_pressure_meV_per_GPa": -167, "gap_slope_with_log_volume_eV": 3.39, "least_direct_gap_slope_with_log_volume_eV": 3.05, "hydrostatic_bulk_modulus_GPa": 20.3}, "structure": {"cell": {"a": 7.594, "b": 8.838, "c": 11.295, "alpha": 67.97, "beta": 77.44, "gamma": 72.35}, "sites": [["N", "2i", 0.439, 0.4145, 0.7488], ["H", "2i", 0.0286, 0.7112, 0.4455], ["H", "2i", 0.0225, 0.6746, 0.7032], ["H", "2i", 0.0426, 0.9261, 0.2571], ["H", "2i", 0.0536, 0.1093, 0.1895], ["H", "2i", 0.0469, 0.134, 0.3698], ["H", "2i", 0.1406, 0.1245, 0.5542], ["H", "2i", 0.2065, 0.6055, 0.8771], ["H", "2i", 0.2687, 0.654, 0.2485], ["H", "2i", 0.3451, 0.9789, 0.4125], ["H", "2i", 0.3177, 0.2655, 0.2551], ["H", "2i", 0.2198, 0.8827, 0.532], ["H", "2i", 0.3477, 0.759, 0.3239], ["H", "2i", 0.392, 0.5408, 0.7033], ["H", "2i", 0.3855, 0.8652, 0.0761], ["Cd", "1a", 0, 0, 0], ["Cd", "2i", 0.2366, 0.3023, 0.683], ["C", "2i", 0.1031, 0.5755, 0.1206], ["C", "2i", 0.2442, 0.4462, 0.0711], ["C", "2i", 0.2809, 0.4857, 0.9381], ["C", "2i", 0.3314, 0.5082, 0.4381], ["C", "2i", 0.342, 0.2953, 0.1516], ["C", "2i", 0.3707, 0.6386, 0.3099], ["C", "2i", 0.4122, 0.3742, 0.8841], ["C", "2i", 0.4152, 0.9771, 0.8206], ["C", "2i", 0.4779, 0.1857, 0.0971], ["C", "2i", 0.4881, 0.776, 0.0361], ["O", "2i", 0.0214, 0.5292, 0.2344], ["O", "2i", 0.0508, 0.7838, 0.6817], ["O", "2i", 0.065, 0.1941, 0.6073], ["O", "2i", 0.0975, 0.9998, 0.177], ["O", "2i", 0.0762, 0.7236, 0.0445], ["O", "2i", 0.184, 0.5516, 0.5088], ["O", "2i", 0.2262, 0.9919, 0.4679], ["O", "2i", 0.2698, 0.0593, 0.8717], ["O", "2i", 0.4401, 0.3657, 0.4707], ["O", "2i", 0.4697, 0.0378, 0.7031]], "relaxed_in": "r²SCAN+rVV10", "starting_structure": "a measured one from the Crystallography Open Database"}, "ground_state": {"method": "r²SCAN+rVV10", "program": "dft", "energy_above_hull_meV_per_atom": 108, "band_gap_eV": 3.24, "magnetic_order": "none"}, "notes_on_the_results": {"notes": ["With 2% less and more volume (steps of 0.02 in ln V), and the shape and atoms relaxed, the pressure changes by +0.44 and −0.38 GPa, which is a bulk modulus of 20.3 GPa. Each 1% of volume changes a by 0.60%, b by 0.48% and c by 0.37%, and the angles too.", "The r²SCAN+rVV10 gap changes by −68 meV when squeezed and by +68 meV when stretched, so dE/d ln V is 3.39 eV and dE/dP is −166.7 meV per GPa.", "The least direct gap changes by −61 meV when squeezed and by +61 meV when stretched, so its dE/d ln V is 3.05 eV and its dE/dP is −150.0 meV per GPa."]}, "run_times": {"this_property": ["r²SCAN+rVV10 relaxation in a fixed cell, 11 runs (73 atoms, 60 k-points): from 26 s (1 step) to 4.4 min (8 steps) on 16 vCPUs, summing to 18 min.", "r²SCAN+rVV10 single point with band energies, 3 runs (73 atoms, 18 k-points, bands at 67 k-points): 23 to 33 s each on 16 vCPUs (AMD EPYC), summing to 88 s.", "Together these used 5.2 vCPU-hours."]}}